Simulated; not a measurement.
{"formula": "Cs2CdPdCl6", "space_group": "I4/mmm", "property": "spin–orbit splittings at the band edges", "method": {"name": "r²SCAN with spin–orbit coupling", "program": "dft", "known_error": "In our tests on 11 semiconductors with no atom heavier than tellurium, r²SCAN's split-off energies were typically 5% under the measured ones (in Carrier and Wei, arXiv:cond-mat/0403409), while its gaps are usually too narrow, and its spin splittings have had only one test against measurement (Sakano et al., arXiv:1205.3005)."}, "notes": ["The bands, and so the gap, were made self-consistent with spin–orbit coupling, with no atom moved.", "The crystal has an inversion, which with time reversal keeps every level twofold, so no band's spins are split.", "Coordinates of k are in the reciprocal axes of the conventional cell."], "caution": "The crystal's structure or ground state is in some doubt; see the notes after the results.", "structure": {"cell": {"a": 7.165, "c": 10.937}, "sites": [["Cs", "4d", 0, 0.5, 0.25], ["Cd", "2a", 0, 0, 0], ["Pd", "2b", 0, 0, 0.5], ["Cl", "4e", 0, 0, 0.2213], ["Cl", "8h", 0.27, 0.27, 0]], "relaxed_in": "r²SCAN+rVV10", "starting_structure": "a calculated one from the Open Quantum Materials Database"}, "values": {"r²SCAN_gap_without_the_coupling_eV": 0.73, "r²SCAN_gap_with_the_coupling_eV": 0.72, "valence_top_at": "Γ", "conduction_bottom_at": "zone-boundary point k = (0.5, 0.5, 0.5)", "valence_spin_splitting_meV": 0, "valence_spin_splitting_coefficient_α_eV_Å": 0, "conduction_spin_splitting_meV": 0, "conduction_spin_splitting_coefficient_α_eV_Å": 0}, "ground_state": {"method": "r²SCAN+rVV10", "program": "dft", "energy_above_hull_meV_per_atom": 37, "magnetic_order": "none"}, "notes_on_the_results": {"notes": ["Without the coupling, neither edge is a threefold level that lies clear of the other bands, so no split-off energy is given.", "The remaining notes are on the crystal's structure and ground state.", "In our tests on compounds of Rh, Ir, Pd, Pt or Au with oxygen or a halogen, so narrow a gap in r²SCAN+rVV10 was typically 45 to 65% narrower than HSE06's, which may itself be too wide."]}, "run_times": {"this_property": ["r²SCAN single point, 2 runs (10 atoms): 6 s (75 k-points) and 18 s (128 k-points) on 4 vCPUs (Intel Xeon).", "r²SCAN single point with band energies, 2 runs (10 atoms, 75 k-points): 16 s (bands at 61 k-points) and 19 s (bands at 19 k-points) on 4 vCPUs (Intel Xeon).", "r²SCAN+SOC single point with band energies (10 atoms, 75 k-points, with a search for the band edges over many further k-points): 23 s on 16 vCPUs (Intel Xeon).", "Together these used 10 vCPU-minutes."]}}